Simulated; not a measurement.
{"property": "migration barrier of a dopant or an impurity", "host": "In2O3", "host_structure": "bixbyite", "guest": "Mg", "defect": "interstitial Mg", "charge": 2, "unpaired_electrons": 0, "choice_of_charge": "Only this charge was tried. It needn't be the stable one at a given Fermi level.", "definition": "The highest point of the lowest path that was found on which the guest can travel without end in at least one direction, counted from the defect's lowest form (a form is a relaxed local minimum), at a fixed charge and spin. As for diffusion in equilibrium, the path needn't pass through that form, though a guest that starts there has to get out of it first. The guest may take a host atom's site while that atom stays beside it (within 3.3 Å for the lowest form, unless the path has a lower one, and about 4.7 Å on the way, or 0.3 Å more in the larger cell). It leaves out the energy to form the defect, and any trapping at others.", "method": "Plane-wave PAW DFT in our DFT code, on the host's r²SCAN lattice, with the supercell fixed and all atoms free. Forms were relaxed from many starts and joined by climbing-image elastic bands, in r²SCAN at 420 eV, in 80 sites with one mean-value k-point. The search then went on from its low forms and hops in 320 sites with one mean-value k-point. In all it took 100 relaxations and 40 bands in r²SCAN. r²SCAN's barrier is from single points on the deciding structures, at 520 eV with 2×2×2 k-points. HSE06's adds to each of those the change from r²SCAN to HSE06 in the 80-site cell, where both relaxed the forms and the bands. HSE06 had no search of its own. The barrier has no spin polarisation. Single points at 420 eV, with the searches' k-points, then tested the lowest form and the highest saddle against r²SCAN's triplet and, if that lay under 2.5 eV above, against a start with opposite spins. Warnings about magnetism can come from those. A charged cell has a uniform background, and no correction, which would nearly cancel in a barrier. There is no zero-point, thermal, spin–orbit or added dispersion term.", "known_errors": "Against measured barriers of interstitials, r²SCAN missed 13 in covalent semiconductors, mostly silicon, by 0.11 eV on average (at worst 0.75 too low); 5 of H, Li and He in TiO₂, SnO₂ and In₂O₃ by 0.42 eV on average (at worst 1.15 too low); and 10 loosely measured ones, most in nitrides, by 0.43 eV on average (at worst 1.15 too low). HSE06 did about as well. None was of a halogen or in HfO₂, ZrO₂ or Al₂O₃, and a measured barrier can include trapping or be along a harder direction. The search can miss a lower form or path. A second one, with other random starts and twice the effort, moved 3 of 97 barriers by over 0.1 eV. VASP, on the same structures, came within 0.02 eV of 18 r²SCAN barriers of closed-shell defects in hosts with a gap, on average, and 0.11 at worst.", "migration_barrier_eV": {"r2SCAN": 1.16, "HSE06": 1.06}, "r2SCAN_barrier_is_for_travel": "in all three dimensions", "directions": {"about": "These are r²SCAN's as relaxed, and those by extent count from form A. Directions and planes are in the conventional cell, and stand for their equivalents, which together may span more dimensions than one path does. All but the lowest had a lighter search, and so are upper bounds.", "r2SCAN_barriers_by_extent_of_travel_eV": {"in all three dimensions": 1.16}}, "path": {"about": "Structures and energies here are r²SCAN's as relaxed, before the final single points, and energies count from form A. A letter stands for all of a form's copies by symmetry, and a hop may be taken either way. Up to five of the lowest forms are listed, with those on the path. Other atoms than those named may lie well off their sites.", "forms": {"A": {"r2SCAN_energy_eV": 0.0, "is": "Mg between the sites. Nearest to the guest are 6 O at 2.08 to 2.21 Å."}, "B": {"r2SCAN_energy_eV": 0.26, "is": "Mg between the sites. Nearest to the guest are 6 O at 2.11 Å."}, "C": {"r2SCAN_energy_eV": 0.34, "is": "Mg between the sites. Nearest to the guest are 4 O at 1.88 to 1.98 Å."}, "D": {"r2SCAN_energy_eV": 0.74, "is": "Mg between the sites, with a displaced In atom 2.9 Å from it. Nearest to the guest are 3 O at 1.93 Å."}, "E": {"r2SCAN_energy_eV": 0.91, "is": "Mg 0.4 Å from a site of In, with a displaced In atom 2.7 Å from it. Nearest to the guest are 5 O at 1.96 to 2.35 Å."}}, "hops": [{"hop": 1, "between": ["C", "A"], "largest_moves": "Mg by 2.1 Å", "r2SCAN_energies_along_it_eV": [0.34, 0.63, 1.16, 0.73, 0.17, 0.0], "is_the_highest": true}], "a_sequence_of_hops_that_repeats": [1, 1], "at_the_highest_saddle": "Nearest to the guest are 3 O at 1.84 to 1.88 Å."}, "r2SCAN_as_relaxed_by_sites_in_the_supercell_eV": {"80": 1.05, "320": 1.16, "80, for the larger cell's form and saddle": 1.05}, "structures": {"about": "The cells are the host's r²SCAN ones. The atoms are those within 4.5 Å of the guest, in Å from it, as r²SCAN relaxed them. The saddle needn't lie beside the lowest form.", "space_group": "Ia-3 (206)", "conventional_cell_ang": [[10.157, 0.0, 0.0], [0.0, 10.157, 0.0], [0.0, 0.0, 10.157]], "supercell_ang": [[-10.157, 10.157, 10.157], [10.157, -10.157, 10.157], [10.157, 10.157, -10.157]], "lowest_form": ["Mg 0.00 0.00 0.00", "O -2.08 0.07 -0.09", "O 0.09 -2.08 -0.07", "O 0.07 0.09 2.08", "O 0.10 2.19 0.23", "O -0.23 0.10 -2.19", "O 2.19 -0.23 -0.10", "In -1.53 -1.53 1.53", "In 1.77 1.44 1.40", "In 1.44 -1.40 -1.76", "In -1.40 1.77 -1.44", "O 2.88 2.50 -0.14", "O 0.14 2.88 -2.50", "O 2.50 0.14 -2.88", "O -2.74 -0.28 2.66", "O -0.28 -2.66 2.74", "O -2.66 -2.74 0.28", "In -3.43 1.29 1.24", "In -1.24 -3.43 -1.29", "In 1.29 -1.24 3.43", "O -2.69 2.86 -0.13", "O 0.13 -2.69 -2.86", "O 2.86 0.13 2.69", "In -1.26 0.94 3.80", "In -3.80 -1.26 -0.94", "In 0.94 -3.80 1.26", "In 1.30 3.80 -0.96", "In 0.96 1.30 -3.80", "In 3.80 0.96 -1.30", "In -1.24 3.80 1.24", "In -1.24 -1.24 -3.80", "In 3.80 -1.24 1.24", "O -2.20 2.45 2.64", "O -2.64 -2.20 -2.45", "O 2.45 -2.64 2.20"], "highest_saddle": ["Mg 0.00 0.00 0.00", "O 0.45 1.56 -0.86", "O -1.64 -0.45 -0.79", "O 0.57 -0.91 1.55", "In -1.06 -2.32 0.76", "In 2.42 0.76 0.86", "In -0.69 0.61 -2.56", "O 1.01 1.84 1.96", "O -1.71 1.82 1.50", "O 2.80 -0.72 -0.71", "In -0.62 0.48 2.87", "O -2.17 -0.92 2.00", "O 0.54 -3.12 -0.34", "In -0.27 3.12 0.59", "O 0.93 -0.78 -3.04", "In -3.19 0.48 0.60", "In 1.91 -2.33 -1.93", "In 1.90 2.75 -2.00", "O 3.33 2.07 -0.43", "O -2.23 -3.24 -0.79", "O 3.46 -0.52 2.06", "In -3.16 -1.70 -1.97", "In 1.95 -1.71 3.19", "O -1.85 -0.91 -3.56", "O 0.57 1.99 -3.61", "O -2.26 1.90 -3.14", "O 0.52 -0.48 4.33", "O 0.96 4.27 -0.83"]}, "warnings_in_any_run_including_those_set_aside": {"cutoff_below_recommended": "The cutoff of 420 eV is below the recommended 500 eV.", "neb_end_point": "The last end point is at least 0.174 eV higher than another geometry on the same side of the energy maximum, so the barrier from this end point is underestimated.", "lost_moment": "An atom or the cell lost its initial magnetic moment."}, "run_times": ["a first look at one charge, with several r²SCAN relaxations side by side, in our DFT code (81 atoms): 129 s on 16 vCPUs (Intel Xeon).", "a stretch of the search, which is many r²SCAN relaxations and elastic bands, in our DFT code, 2 runs (81 atoms): 625 to 2,905 s each on 16 vCPUs (AMD EPYC).", "r²SCAN single point, in our DFT code, 2 runs (81 atoms): 19 to 20 s each on 16 vCPUs (AMD EPYC).", "a stretch of the search, which is many r²SCAN relaxations and elastic bands, in our DFT code (321 atoms): 2,167 s on 32 vCPUs (AMD EPYC).", "r²SCAN single point, at the higher cutoff and on the finer mesh, in our DFT code, 2 runs (321 atoms): 572 to 753 s each on 16 vCPUs (AMD EPYC).", "relaxations in r²SCAN and then in HSE06, in our DFT code (81 atoms): 70 s on 16 vCPUs (AMD EPYC).", "elastic bands in r²SCAN and then in HSE06, with their ends' relaxations, in our DFT code (81 atoms): 248 s on 16 vCPUs (AMD EPYC).", "HSE06 single point, in our DFT code (81 atoms): 60 s on 16 vCPUs (AMD EPYC).", "r²SCAN single points that test a closed shell against spin-polarised states, in our DFT code (321 atoms): 676 s on 32 vCPUs (AMD EPYC).", "r²SCAN single points that test a closed shell against spin-polarised states, in our DFT code, 2 runs (81 atoms): 42 to 53 s each on 16 vCPUs (AMD EPYC)."]}